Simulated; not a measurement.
{"material": "amorphous SiO₂/largely crystalline HfO₂ with an oxide layer of 75% Ca and 25% Ra", "family": "dipole layers between amorphous silica and largely crystalline hafnia", "design": {"dopant": "Ca", "codopant": "Ra", "share": 25}, "added_cations_1e14_per_cm2": {"Ca": 5.44, "Ra": 1.81}, "method": "Learned potentials made this structure. NEP89 quenched the two films, and PET-MAD relaxed them, and then, with every mass set to 25 u, melted the middle of the stack at 5000 K, held it at 3200 K for 4.5 ps, cooled it to 1400 K in 9 ps and then to 100 K, and relaxed it. r²SCAN in our DFT code at 500 eV (PAW, Γ point, dipole correction) then relaxed it for up to 12 steps, towards 0.12 eV/Å. Atoms tagged 0 stayed where the potentials put them, and those tagged 2 moved as one body. The undoped stacks' and crystalline oxides' values were calculated beforehand in our DFT code, with the same PAW files. A threshold shift is the vacuum step of a blank, which is the same stack with a layer of HfO₂, less this stack's.", "check_against_measurements": {"summary": "This method missed its check against measured shifts twice. At first, against the stack with no layer, only three of La, Al, Y, Mg and Sc had the right sign, where four were asked. The blank was brought in after that, and Ti, Ta, Sr and three lanthanides were tried, the last with Y standing in for them in the melt. Differences between layers were then 0.32 V off (root mean square), where 0.25 was allowed and predicting no change gives 0.44. Against the blank, ten of the 11 shifts were too negative, and two of the three measured as positive weren't reproduced. The most negative shift was about twice the largest reported for it, and for the four new elements with negative measured shifts, differences were no better than predicting none. So the check supports a large change's direction, and not its size. Most measured doses are unknown, and two values are inferred from abstracts. The other elements, and the gap, thickness and energy, are unchecked.", "properties": {"threshold shift": {"bar": "missed, with differences between layers 0.32 V off, where 0.25 was allowed and predicting no change gives 0.44, and two of three measured positive shifts not reproduced", "least_change_taken_as_resolved": "0.75 V"}}}, "limits": "There is no silicon channel, gate metal or fixed charge, and the layer was put at the interface by hand. The potentials have no explicit long-range electrostatics. PET-MAD's energies favour large dipoles more than r²SCAN's do, so it probably exaggerates differences between layers. The slab's free faces can set its gap. The melt's height is fixed by an assumed volume for each oxide, which the added thickness mostly repeats.", "zero_of_the_shifts": "The blank only adds HfO₂ to HfO₂, which should shift nothing, yet its vacuum step lies 0.26 ± 0.05 V from that of the stack with no layer, for an unknown cause. So the zero of these shifts is unsure by about that much, and those from the blank were mostly more negative than the measured ones.", "cells": 127, "threshold_shift_V": {"mean": -1.107, "standard_error": 0.083}, "added_thickness_angstrom": {"mean": 2.487, "standard_error": 0.023}, "slab_gap_r2SCAN_plus_HSE06_opening_eV": {"mean": 4.704, "standard_error": 0.055}, "energy_per_cation_from_crystalline_oxide_eV": {"mean": -0.75, "standard_error": 0.032}, "single_cells_shifts_V": [-0.06, -1.18, -1.97, -0.82, -0.08, -0.07, -1.02, -0.52, 0.83, -0.26, -2.04, -1.25, -0.87, -1.61, -1.02, -0.67, -1.99, -0.33, -0.56, -1.15, -1.54, -0.43, -0.71, -1.36, -1.35, -1.65, -2.66, -2.03, 0.17, 0.52, 0.26, -0.38, -2.23, -0.55, -0.38, -2.73, -0.94, -1.03, -2.64, -2.91, 0.27, -0.94, -0.88, -1.48, -1.23, 0.23, -0.39, -0.01, -0.17, -1.59, -1.89, -0.75, -0.84, -1.68, -0.03, -0.23, -1.66, -1.91, -0.22, -1.19, -0.23, -0.5, -0.22, -3.45, -0.63, 0.55, -2.6, -2.21, -0.63, -1.08, 0.03, 0.01, 0.52, -1.59, -0.99, -1.36, -1.5, -2.75, -0.42, -0.83, -0.72, -1.68, -1.59, -1.45, -0.57, -0.95, -1.74, -2.43, -0.29, -1.21, -1.12, 0.05, -1.57, -2.5, -0.48, -1.54, -1.37, -1.95, -0.72, -2.45, -1.0, -1.67, -0.81, -0.06, -2.11, -2.23, -0.89, -0.52, -3.11, -0.97, -2.23, -1.0, -1.28, -0.06, -3.24, -2.37, -2.74, -0.59, -2.67, -1.59, -1.69, 0.82, -0.99, -0.65, -1.15, 0.47, -2.36], "report": "Means over 127 cells, each ± its standard error. Learned potentials melted, quenched and relaxed them, and r²SCAN relaxed their middles further.\nLeft out: 1 because an atom of the melt reached an outer face.\nThreshold shift from the blank: −1.11 ± 0.08 V. Single cells scatter by 0.93 V, with quartiles of −1.68, −1.00 and −0.42 V.\nThat is a dipole of −0.41 ± 0.03 D for each added cation, counted positive where the hafnia's side is positive.\nFrom the stack with no layer, the shift would be −0.85 ± 0.09 V. The check against measurements didn't settle which zero is better.\nFormal ionic charges on the same atoms, with no electronic screening, would give −1.24 ± 0.32 V from the blank.\nIn 4 of the cells, HSE06 at fixed atoms moves the shift by −0.01 ± 0.01 V. That isn't included.\nNo measured shift was compared for Ca.\nNo measured shift was compared for Ra.\nCa: effective coordination number 4.7, with Ca–O bonds of 2.33 Å. Of its oxygens, 59% also bind Si and 51% Hf. Its depths have a standard deviation of 2.2 Å.\nRa: effective coordination number 6.1, with Ra–O bonds of 2.81 Å. Of its oxygens, 34% also bind Si and 75% Hf. Its depths have a standard deviation of 1.6 Å.\nAgainst the stack with no layer, Si–O–Si bridges change by −1.5 ± 0.2 a cell, and oxygens on just one Si by +3.3 ± 0.3. Against the blank, whose HfO₂ itself opens about two bridges, they change by +0.5 ± 0.2 and −0.8 ± 0.3.\nThickness added to the stack with no layer: +2.49 ± 0.02 Å. The melt was held 2.41 Å taller, by an assumed 33.3 Å³ for each added cation with its oxygen, so this thickness mostly repeats an input.\nGap of the whole slab: 4.70 ± 0.06 eV, against 5.09 in the blank. It is r²SCAN's mean of 3.71 eV, plus the 1.00 eV that HSE06 adds in 4 of the cells.\nIn r²SCAN the highest filled state lies 94% on O, with 33% in the two unmelted outer layers. In r²SCAN the lowest empty state lies 55% on O, 26% on Hf, 11% on Si, 6% on Ca, with 53% in the two unmelted outer layers. A state's shares are as our DFT code divides it among the atoms, and another division would give other shares.\nEnergy to take in a cation from CaO (space group 225, relaxed in r²SCAN in VASP) and RaO (space group 225, relaxed in r²SCAN in VASP): −0.75 ± 0.03 eV. It includes what the fast quench leaves in the glass.\nr²SCAN's root mean square force on the melted atoms was 0.36 eV/Å before it relaxed them. The largest force left in a cell has a median of 0.11 eV/Å, and is at most 1.79.", "run_times": ["melt and quench of 2 cells with the learned potential PET-MAD, 64 runs (160 atoms): 3,443 to 6,582 s each on 4 vCPUs (AMD EPYC, Intel Xeon).", "r²SCAN relaxation in our DFT code, 127 runs (160 atoms): 231 to 2,718 s each on 16 vCPUs (AMD EPYC, Intel Xeon).", "HSE06 single point in our DFT code, 4 runs (160 atoms): 812 to 946 s each on 16 vCPUs (Intel Xeon)."]}